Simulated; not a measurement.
{"formula": "Sr5Ag2Ga2", "space_group": "Cmce", "property": "relaxed structure and formation energy", "method": {"name": "r²SCAN", "program": "dft", "known_error": "On alloys and other crystals with few anions or none in our tests, it missed measured formation enthalpies by 0.05 eV per atom and volumes by 1.5% on average. Its competing phases and elements may have used any of our builds. Put on one zero, their energies agreed within 0.13 meV per atom in nine of ten, but about one magnetic run in fifty ended in another state."}, "notes": ["A learned potential took the relaxation's first steps, and DFT finished it. No distortion of lower symmetry was looked for, except any that an order of spins or orbitals brings, so the crystal may be unstable against one.", "The hull is built from a list of measured and predicted phases of these elements, in the same method. Most of those were relaxed by a learned potential and then loosely by DFT, which in a few left the potential's cell as it was.", "In our tests the cohesive energies of 22 transition metals missed by 0.4 eV per atom on average, and a compound carries its elements' errors in proportion.", "The states at the Fermi level are averaged over about 0.1 eV.", "A label such as Sr1 counts that element's sites, in the structure's order.", "The formation energy is relative to fcc Sr (ferromagnetic in r²SCAN, unlike the real metal; the moments lower that metal by about 8 meV per Sr atom), fcc Ag and α-Ga.", "Our list of phases has no other structure of this formula, so none was compared."], "values": {"formation_energy_eV_per_atom": -0.294, "energy_above_hull_meV_per_atom": 65, "cohesive_energy_eV_per_atom": 2.56, "band_gap_eV": 0.0, "states_at_fermi_level_per_eV_per_atom": 0.81, "unenhanced_sommerfeld_coefficient_mJ_per_K2_per_mol_of_atoms": 1.91, "density_g_per_cm3": 4.37, "volume_Å3_per_atom": 33.46, "magnetic_order": "none", "dimensions_of_bonding": 3, "is_polar": false, "nearest_neighbours_Å": {"Ga–Ga": 2.55, "Sr–Ag": 3.28, "Sr–Ga": 3.33}, "neighbours": {"Sr1": "4 Ga (2 at 3.41 and 2 at 3.48 Å), 2 Ag at 3.43 Å and 8 Sr (4 at 3.87 and 4 at 3.93 Å)", "Sr2": "3 Ag (1 at 3.28, 1 at 3.35 and 1 at 3.38 Å), 3 Ga (1 at 3.33, 1 at 3.39 and 1 at 3.52 Å) and 4 Sr at 3.87 to 4.13 Å", "Ag": "7 Sr at 3.28 to 3.43 Å", "Ga": "1 Ga at 2.55 Å and 8 Sr at 3.33 to 3.52 Å"}, "lowest_mixture_of_other_formulas": [{"formula": "Sr8Ga7", "space_group": "P2_13", "share_of_atoms": 0.476, "formation_energy_eV_per_atom": -0.481, "structure_is_from": "the Materials Project"}, {"formula": "Sr3Ag2", "space_group": "R-3", "share_of_atoms": 0.397, "formation_energy_eV_per_atom": -0.236, "structure_is_from": "the Materials Project"}, {"formula": "SrAg", "space_group": "Pnma", "share_of_atoms": 0.127, "formation_energy_eV_per_atom": -0.289, "structure_is_from": "the Materials Project"}], "energy_above_that_mixture_meV_per_atom": 65}, "structure": {"cell": {"a": 16.869, "b": 8.318, "c": 8.583}, "sites": [["Sr", "4a", 0, 0, 0], ["Sr", "16g", 0.138, 0.1733, 0.328], ["Ag", "8d", 0.2033, 0, 0], ["Ga", "8f", 0, 0.105, 0.6079]], "relaxed_in": "r²SCAN", "before_relaxation": {"source": "a calculated one from the Alexandria database", "space_group": "Cmce", "cell": {"a": 16.952, "b": 8.436, "c": 8.566}, "sites": [["Sr", "4a", 0, 0, 0], ["Sr", "16g", 0.1375, 0.174, 0.3287], ["Ag", "8d", 0.2037, 0, 0], ["Ga", "8f", 0, 0.1077, 0.6091]]}}, "notes_on_the_results": {"notes": ["No lower state came from starting with parallel or opposed spins. The first, coarse run had moments, which died in the relaxation."]}, "run_times": {"relaxation_and_ground_state": ["The learned potential PET-MAD, first guess at the structure, which DFT may not use (18 atoms): 12 s on 4 vCPUs (Intel Xeon).", "r²SCAN single point, 2 runs (18 atoms): 16 s (72 k-points, light settings) and 63 s (16 k-points, spin-polarised) on 4 vCPUs.", "r²SCAN single point, 8 runs (18 atoms): from 13 s to 26 s (both of those: 72 k-points, spin-polarised, light settings) on 16 vCPUs, summing to 2.9 min.", "r²SCAN relaxation (18 atoms, 90 k-points, spin-polarised, 5 steps): 45 s on 16 vCPUs (AMD EPYC).", "r²SCAN single point with band energies (18 atoms, 90 k-points, bands at 84 k-points): 20 s on 16 vCPUs (AMD EPYC).", "Together these used 69 vCPU-minutes."]}}